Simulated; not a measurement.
{"formula": "CaAs2O6", "space_group": "P-31m", "property": "point defect", "of": {"defect": "interstitial H"}, "method": {"name": "DD-RSH-CAM supercell at one k-point, with the atoms held where r²SCAN left them after a search in PBEsol, and corrected for its size", "program": "VASP 6.6.1, with our DFT code for the band gap and the permittivities, and pydefect 0.10.1 for the correction", "known_error": "This sort of defect wasn't checked systematically, but donors' levels deeper than 0.1 eV were 0.4 eV from measured ones on average, and anion vacancies' 0.2 eV."}, "notes": ["Charges from +1 to −1 were calculated, in a supercell of 72 atoms whose images lie 9.7 Å apart. There, at one mean-value k-point, away from Γ, VASP relaxed ten defect structures with PBEsol, and then, with r²SCAN, the best at each charge that the defect held. A relaxation stops, often at its first step in the second functional, once it is predicted to gain under 4 meV more in the first or 8 meV in the second, and that gain is counted. One that runs out of steps may have up to 50 meV left. The size correction (after Kumagai and Oba) uses a static permittivity of 7.0 to 11.1 by axis.", "Only its likeliest places were calculated, so a lower one may have been missed. Only the nearest neighbours are listed, so longer bonds may be left out.", "In our tests on nine oxides of Zn, Cd or main-group metals, DD-RSH-CAM's gap was always wider than the measured one, by 0.7 eV on average. So this gap may be too wide, and levels may lie nearer one edge or both than is given.", "The remaining notes are on the crystal's structure and ground state.", "The gap in r²SCAN is typically 20 to 30% too narrow, by our tests."], "caution": "Some of these results are doubtful; see the notes after them.", "values": {"host_band_gap_eV": 7.68, "stable_charges": [1, -1], "transition_levels": [{"charges": "+1/-1", "above_valence_band_eV": 6.25, "below_conduction_band_eV": 1.43}]}, "structure": {"cell": {"a": 4.841, "c": 5.098}, "sites": [["Ca", "1a", 0, 0, 0], ["As", "2d", "1/3", "2/3", 0.5], ["O", "6k", 0.3769, 0, 0.2981]], "relaxed_in": "r²SCAN", "starting_structure": "a calculated one from the Materials Project"}, "ground_state": {"method": "r²SCAN", "program": "our DFT code", "energy_above_hull_meV_per_atom": 0, "magnetic_order": "none"}, "notes_on_the_results": {"notes": ["VASP then ran DD-RSH-CAM on three of the defect's structures and on the perfect cell, with the atoms held. Those are the states that were stable in r²SCAN or might become so, and the hybrid hasn't tested any other charge. The valence-band top is the perfect cell's highest level, moved by r²SCAN's step from its k-point to the true top, and the gap of 7.7 eV is DD-RSH-CAM's by our DFT code. DD-RSH-CAM's share of exact exchange falls from 100% at short range to 30% at long range, which is the inverse of the crystal's electronic permittivity, and is half way between at 0.3 Å.", "As the Fermi level rises through the gap, the defect's charge goes from +1 to −1. (+1/−1) lies 6.25 eV above the valence-band top and 1.43 eV below the conduction-band bottom. It takes more than one electron at once (negative U), and there the charge 0 lies 0.18 eV higher.", "Counting from the valence-band top, the study from r²SCAN's energies, in HSE06's gap of 5.7 eV, has (+1/−1) at 4.74 eV. That puts (+1/−1) 0.97 eV below HSE06's conduction-band bottom.", "At a charge of +1, it has 1 O at 1.00 Å. At a charge of −1, it has 1 O at 0.99 Å.", "At a charge of −1, DD-RSH-CAM leaves a force of 0.9 eV/Å, net of any in the perfect cell, on an atom, so that state might gain up to some tenths of an eV by relaxing."]}, "run_times": {"this_property": ["Our DFT code, r²SCAN DFPT permittivity and Born charges with their ground state (9 atoms, 5×5×5 k-mesh, further k-points of its own for the field's response): 15 s on 4 vCPUs (AMD EPYC).", "Our DFT code, RPA@r²SCAN dielectric matrix at one q-point with its ground state (9 atoms, 2×2×2 k-mesh, 929 empty bands, 150 eV screening cutoff): 19 s on 16 vCPUs (AMD EPYC).", "Our DFT code, DD-RSH-CAM single point (9 atoms, 4×4×4 k-mesh): 12 s on 16 vCPUs (AMD EPYC).", "Our DFT code, DD-RSH-CAM's screened stand-in single point with band energies (9 atoms, 4×4×4 k-mesh, bands at 4 k-points): 24 s on 16 vCPUs (AMD EPYC).", "Our DFT code, r²SCAN single point (9 atoms, 5×5×5 k-mesh): 6 s on 4 vCPUs (AMD EPYC).", "Our DFT code, HSE06 single point with band energies (9 atoms, 4×4×4 k-mesh, bands at 4 k-points): 21 s on 16 vCPUs (AMD EPYC).", "Our DFT code, r²SCAN single point with band energies (9 atoms, 6×6×6 k-mesh, bands at 4 k-points): 7 s on 4 vCPUs (AMD EPYC).", "Our DFT code, r²SCAN DFPT Γ-point phonons, permittivity and Born charges with their ground state (9 atoms, 5×5×5 k-mesh, further k-points of its own for the field's response): 11 s on 16 vCPUs (AMD EPYC).", "pydefect, finite-size charge corrections, 12 runs: 2 to 4 s each on 4 vCPUs, summing to 27 s.", "Its runs, timed or not, include those on the perfect crystal, and the semilocal search for the defect's structures."]}}